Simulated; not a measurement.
{"material": "Im-3m Nb(111) on Fddd TiSi₂(001)", "family": "joints between two conductors", "design": {"substrate": "TiSi2", "film": "Nb", "fit": 1}, "method": "One abrupt interface between two stoichiometric slabs in vacuum, at 0 K, with the film strained to the substrate. Indices are on the axes of each space group's standard setting. Each crystal was relaxed beforehand in r²SCAN+rVV10 in VASP. The learned potential PET-MAD ranked its faces and endings, and with D3 chose the arrangement, and but for magnetic metals and some other magnets set the film's thinning and inner displacements and each slab's far face, which DFT holds as they are. r²SCAN+rVV10 in our DFT code (PAW, 480 eV, dipole correction) relaxed up to 6 Å on each side of the interface, and the same atoms of each slab alone, for up to three pairs of endings. The values are those of the pair with the highest work of separation less the cost of its two cuts, which is the potential's less what the bare slabs gain in DFT.", "check_against_measurements": {"summary": "The works were compared with published values for 30 pairs. The 6 pairs of solid elements, whose values rest on estimated surface energies, were 0.27 J/m² off (root mean square), but the 24 of a metal on a carbide, nitride or boride, mostly measured as liquid drops and then raised by 28% (the median by which the solid metals' calculated surface energies exceed their liquids' measured surface tensions), were 1.3 J/m² too high on average, and their differences hardly beat predicting none (1.15 against 1.26 J/m²). The work functions of 41 faces, nearly all of elements, were 0.31 eV off, and 0.11 eV too low on average. Works between other compounds, and the distance, are unchecked. About a fifth of the library was added after this comparison: most of its magnets, ordered alloys and semimetals, every crystal of over 24 atoms, and those with Pr, Nd or a noble gas.", "properties": {"work of separation": {"bar": "missed, with an error in a change of 1.18 J/m², against a bar of 0.45 and 1.44 for predicting no change", "least_change_taken_as_resolved": "1.45 J/m²"}, "contact potential": {"bar": "missed, with an error in a change of 0.41 eV, against a bar of 0.30 and 0.82 for predicting no change", "least_change_taken_as_resolved": "0.45 eV"}}}, "warnings": ["Nothing tests how far the two crystals would react in time, or whether this interface could be grown. Other faces, endings or oxygen contents can give very different values."], "substrate": {"formula": "TiSi2", "space_group": "Fddd", "lattice_lengths_A": [4.777, 8.226, 8.508], "face": "(001)", "cells_in_the_ending": 1, "outer_planes_before_relaxing": "TiSi₂, TiSi₂ at 2.1 Å", "on_the_relaxed_bare_face": "each element's outermost atom lies at a depth of 0.0 Å for Ti and 0.0 Å for Si", "bare_work_function_eV": 3.63}, "film": {"formula": "Nb", "space_group": "Im-3m", "lattice_lengths_A": [3.294, 3.294, 3.294], "face": "(111)", "cells_in_the_ending": 1, "outer_planes_before_relaxing": "Nb, Nb at 1.0 Å, Nb at 1.9 Å, Nb at 2.9 Å", "note": "The lattice lengths are the unstrained crystal's, and the bare levels the strained film's.", "bare_work_function_eV": 3.87}, "fit": "1 cell of Nb(111) on 1 of TiSi₂(001), with [1-10] along [110], in 19.6 Å² and 31 atoms; the film is strained by +2.5% and +1.9% in the plane and −3.2% along its normal", "values": {"work_of_separation_J_per_m2": 3.8, "shortest_distance_across_A": 2.45, "contact_potential_eV": 0.25}, "standard_errors": {}, "definitions": {"work_of_separation_J_per_m2": "The energy to part the interface into two relaxed slabs, with the film still strained.", "shortest_distance_across_A": "The shortest distance between an atom of the substrate and one of the film.", "contact_potential_eV": "The film's work function less the substrate's, on the bare faces that join."}, "search": ["the learned potential PET-MAD, with D3's dispersion, relaxed 32 placings, and has a work of separation of 4.08 J/m² for this one", "TiSi₂ ends, before relaxing and in one cell of its face, in TiSi₂, TiSi₂ at 2.1 Å"], "other_endings": [], "bonding": "shortest distance across 2.45 Å (Nb–Si, the film's atom first); contacts within 1.17 times their covalent radii and 0.7 Å of both atoms' shortest: Nb–Si 20.4 per nm² at 2.45–3.04 Å, Nb–Ti 5.1 per nm² at 2.65 Å", "structure": {"cell_A": [[4.756, 0.0, 0.0], [2.357, 4.131, 0.0], [0.0, 0.0, 38.4]], "symbols": "Ti Si Si Ti Si Si Ti Si Si Ti Si Si Ti Si Si Ti Si Si Nb Nb Nb Nb Nb Nb Nb Nb Nb Nb Nb Nb Nb", "substrate_atoms": 18, "positions_from_the_learned_potential_A": [[7.11, 4.13, 7.64], [2.38, 1.49, 7.66], [4.73, 2.64, 7.66], [4.73, 4.13, 9.74], [2.33, 2.75, 9.77], [4.78, 1.38, 9.77], [3.56, 2.07, 11.87], [5.95, 3.47, 11.87], [1.16, 0.66, 11.87], [5.93, 2.07, 13.98], [3.53, 0.67, 13.97], [3.59, 3.45, 13.98], [4.78, 0.06, 16.05], [2.42, 1.37, 16.08], [4.72, 2.75, 16.14], [4.77, 4.08, 18.31], [2.38, 2.85, 18.03], [4.81, 1.4, 18.38], [2.51, 1.73, 30.76], [4.89, 3.11, 30.09], [4.9, 0.36, 29.32], [2.51, 1.73, 28.28], [4.88, 3.11, 27.39], [4.89, 0.35, 26.46], [2.51, 1.73, 25.54], [4.87, 3.11, 24.61], [4.88, 0.35, 23.67], [2.5, 1.73, 22.81], [4.87, 3.14, 21.74], [4.88, 0.38, 20.84], [2.51, 1.81, 20.22]], "relaxed_positions_A": [[7.11, 4.13, 7.64], [2.38, 1.49, 7.66], [4.73, 2.64, 7.66], [4.73, 4.13, 9.74], [2.33, 2.75, 9.77], [4.78, 1.38, 9.77], [3.56, 2.07, 11.87], [5.95, 3.47, 11.87], [1.16, 0.66, 11.87], [5.93, 2.07, 14.0], [3.52, 0.67, 13.99], [3.59, 3.46, 14.0], [4.79, 0.07, 16.09], [2.43, 1.41, 16.13], [4.72, 2.75, 16.17], [4.77, 4.07, 18.31], [2.38, 2.91, 18.13], [4.8, 1.41, 18.47], [2.48, 1.7, 30.77], [4.85, 3.08, 30.1], [4.86, 0.32, 29.33], [2.47, 1.7, 28.28], [4.84, 3.07, 27.4], [4.85, 0.32, 26.47], [2.47, 1.69, 25.55], [4.86, 3.08, 24.64], [4.89, 0.32, 23.72], [2.49, 1.71, 22.85], [4.86, 3.08, 21.79], [4.86, 0.3, 20.9], [2.47, 1.72, 20.27]], "largest_force_eV_per_A": 0.053}, "run_times": ["structure search with the learned potential PET-MAD and D3 (31 atoms): 121 s on 16 vCPUs (AMD EPYC).", "r²SCAN+rVV10 relaxation of a slab in our DFT code, 3 runs (13 to 31 atoms): 29 to 98 s each on 16 vCPUs (AMD EPYC, Intel Xeon).", "r²SCAN+rVV10 single point of a slab in our DFT code, 3 runs (13 to 31 atoms): 9 to 36 s each on 16 vCPUs (AMD EPYC)."]}